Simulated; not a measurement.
{"formula": "CsMn2Br6", "space_group": "C2/m", "property": "effective masses", "method": {"name": "r²SCAN+U+rVV10 without spin–orbit coupling or phonons, as the bare bands' conductivity masses, averaged over each edge's carriers at 300 K", "program": "The DFT code and BoltzTraP2 26.3.1"}, "notes": ["A carrier's mass is the harmonic mean over directions.", "The distance to the next band is the least at one k-point, among the states within 0.1 eV of the edge.", "A density-of-states mass is that of one band with both spins which would hold as many carriers.", "The moments are held in their order, which a real crystal may have lost at 300 K. Another order, even of nearly the same energy, can halve or double a heavy mass.", "These masses can depend strongly on the U, and with the same U two codes differed by a quarter in one of our tests. Real carriers in such a crystal may hop as small polarons, which are left out.", "Coordinates of k are in the reciprocal axes of the conventional cell.", "The remaining notes are on the crystal's structure and ground state.", "In our tests on five chlorides and bromides, the gap in r²SCAN with a U was up to 1.5 eV too narrow.", "r²SCAN+U+rVV10 can choose the wrong magnetic order, or give one to a crystal that really has none."], "caution": "Some of these results are doubtful; see the notes after them.", "values": {"electron_mass_mₑ": 3.0, "electron_masses_by_direction_mₑ": {"along b": 1.3, "along a": 5.8, "normal to the ab plane": 21}, "electron_density_of_states_mass_mₑ": 4.7, "effective_density_of_conduction_states_at_300_K_per_cm3": 2.5e+20, "conduction_bottom_at": "zone-boundary point k = (0.5, 0.5, −0.5)", "distance_to_the_next_conduction_band_of_its_spin_eV": 4.45, "distance_to_the_conduction_bottom_of_the_other_spin_eV": 3.47, "hole_mass_mₑ": 5.7, "hole_masses_by_direction_mₑ": {"at 24° from the normal to the bc plane": 2.7, "along b": 9.7, "at 16° from [10−1]": 17}, "hole_density_of_states_mass_mₑ": 7.0, "effective_density_of_valence_states_at_300_K_per_cm3": 4.7e+20, "valence_top_at": "near k = (0.11, 0.11, 0.07)", "distance_to_the_next_valence_band_of_its_spin_eV": 0.0, "distance_to_the_valence_top_of_the_other_spin_eV": 0.62}, "structure": {"cell": {"a": 6.977, "b": 11.296, "c": 8.163, "beta": 92.8}, "sites": [["Cs", "2a", 0, 0, 0], ["Mn", "4h", 0, 0.3273, 0.5], ["Br", "4i", 0.3668, 0, 0.3178], ["Br", "8j", 0.1875, 0.1834, 0.689]], "relaxed_in": "r²SCAN+U+rVV10 (U = 1.7 eV on Mn)", "starting_structure": "a calculated one from the Alexandria database"}, "ground_state": {"method": "r²SCAN+U+rVV10", "program": "dft", "energy_above_hull_meV_per_atom": 81, "magnetic_order": "ferromagnetic", "kind_of_order_is_decided_in_this_method": false}, "notes_on_the_results": {"notes": ["HSE06 puts the conduction bottom near k = (0, 0.64, 0.48), so the electrons' masses may differ from these.", "HSE06 puts the valence top at Γ, so the holes' masses may differ from these.", "The gap of these bands, 0.19 eV, is well under HSE06's, 0.55, so their edges may be other states than the real ones, or have other shapes.", "The real crystal may be a metal, without these band edges.", "The remaining notes are on the crystal's structure and ground state.", "The crystal's relaxation began in space group P-31m with 9 atoms in the primitive cell, and didn't keep that symmetry.", "The magnetic order is undecided, since an order that lay near or below parallel spins in rougher runs has no final run on this structure."], "on_the_method": {"known_error": "We have no test on magnets or on bands as narrow as its electrons' and holes', whose masses depend strongly on the functional and the U, and whose real carriers often hop as small polarons."}}, "run_times": {"this_property": ["r²SCAN+U+rVV10 single point with band energies, 7 runs (9 atoms, 144 k-points, spin-polarised): from 10 s (bands at 2 k-points) to 62 s (bands at 320 k-points) on 16 vCPUs, summing to 4.0 min.", "BoltzTraP2, band interpolation and Boltzmann transport (9 atoms, 4 bands, 688 irreducible k-points): 26 s on 4 vCPUs (Intel Xeon).", "Together these used 65 vCPU-minutes."]}}